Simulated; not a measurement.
{"material": "amorphous Hf₀.₆Zr₀.₄O₂ on Ge", "family": "amorphous insulators on silicon, germanium and other cubic channels", "design": {"channel": "Ge", "host": "Hf", "guest": "Zr", "share": 0.4, "nitrogen": 0}, "what": "one periodic stack of amorphous Hf₀.₆Zr₀.₄O₂ and Ge(001), with two interfaces", "formula": "Hf24Zr16Ge88O96", "method": "A stack is periodic, with two abrupt interfaces on Ge(001), and has no native oxide, interlayer, hydrogen or fixed charge. The insulator has just enough extra anions to take the electrons of the faces' cut bonds. The insulator was melted and quenched between the faces by the learned potential PET-MAD, with every mass set to 25 u, under restraints that keep the channel whole, its back bonds free of anions, the anions apart and the film unpolarised. Then r²SCAN relaxed it for up to about eight steps at one k-point, with the channel's inner planes held, and lined up the two sides by the potentials at their atoms. The insulator's edges are medians over 6 cells of the glass alone, which PET-MAD quenched and r²SCAN relaxed. They are from PBE0 with 1/ε∞ of exact exchange, in one snapshot of PET-MAD's zero-point and 300 K vibrations. The channel's edges are HSE06's at r²SCAN's lattice, with the valence edge raised as spin–orbit coupling raises r²SCAN's. The code is our DFT code, but for the channel's lattice and spin–orbit shift and the glass's ε∞, which are VASP's.", "check_against_measurements": {"summary": "This method failed its check, against internal photoemission from one group on 12 channels and photoemission from seven groups on silicon. Between channels, a change in the insulator's conduction edge over the channel's valence edge was 0.68 eV off (root mean square), where 0.5 was allowed and predicting no change gives 0.70. A change of insulator was 0.69 eV off for electrons, against 0.64, and 0.87 for holes, against 0.92. Without silica, both were about twice as far off as predicting no change. Against internal photoemission, the conduction edges of insulators other than silica lay 0.5 eV too low on silicon, on average, and 0.5 eV too high on germanium. Barriers for holes were 0.7 eV too high on average, and Al₂O₃'s and HfO₂'s on silicon 0.9 to 2.3 eV too high. Nine of the alloy channels weren't compared, SiGe among them. The channel's gap, which the barrier for electrons subtracts, is unchecked, as are the density, the permittivity and the bonds.", "properties": {}}, "caveats": ["The potential feels no long-range field, and it sets where the ions near the interface end up, and so the interface's dipole. Melting eight pairs again in r²SCAN moved their mean barriers by up to 0.7 eV, and the standard errors leave that out.", "A stack has a gap if r²SCAN gives it over 0.3 eV at its one k-point. The others are averaged in, and the mean is unsound if they are the majority.", "By our own rule, a cell is partly crystallised if its cations' strongest Bragg peak is over half a perfect crystal's. Glassy ones have 0.15 to 0.4 of it, and some lie between.", "The hybrid's gaps of these glasses can miss those of real films by about 2 eV either way. Silica's is 9.9 eV against a measured 8.9 (Afanas'ev and Stesmans, 2000)."], "against_photoemission": "This very pair wasn't compared. In the check's HfO₂ on Ge, the insulator's conduction edge over the channel's valence edge is 0.52 eV above one group's measured value, and the barrier for holes is within 0.1 eV of what follows from that group's gap of the insulator. This design may miss by another amount.", "this_stack": {"electron_barrier_ev": 2.499, "hole_barrier_ev": 2.68, "r2scan_gap_at_one_k_point_ev": 0.668}, "mean_of_all_stacks": {"electron_barrier_ev": 2.346, "hole_barrier_ev": 2.833, "percent_with_a_gap": 100.0}, "partly_crystallised": false, "strongest_bragg_peak_of_the_cations": 0.229, "mean_atom_of_the_channel_faces": {"bonds_to_insulator_anions": 2.125, "bonds_to_insulator_cations": 0.0, "bonds_along_the_face": 0.0, "share_with_under_four_bonds": 0.0}, "largest_force_left_ev_angstrom": 0.265, "quench_ps": 13.8, "structure_from_learned_potential": {"lattice_angstrom": [[11.361, 0.0, 0.0], [0.0, 11.361, 0.0], [0.0, 0.0, 30.203]], "sites_fractional": [["Ge", 0.0573, 0.0306, 0.4627], ["Ge", 0.2645, 0.249, 0.4484], ["Ge", 0.9876, 0.4492, 0.4755], ["Ge", 0.2432, 0.7773, 0.4801], ["Ge", 0.4572, 0.9965, 0.4751], ["Ge", 0.759, 0.2531, 0.4798], ["Ge", 0.5428, 0.5321, 0.4788], ["Ge", 0.7661, 0.734, 0.479], ["Ge", 0.1193, 0.3757, 0.417], ["Ge", 0.3909, 0.1155, 0.4114], ["Ge", 0.1342, 0.8697, 0.4186], ["Ge", 0.3782, 0.6337, 0.4351], ["Ge", 0.6341, 0.378, 0.4265], ["Ge", 0.88, 0.1295, 0.4261], ["Ge", 0.63, 0.8768, 0.4357], ["Ge", 0.8881, 0.6146, 0.4287], ["Ge", 0.9962, 0.2474, 0.3739], ["Ge", 0.2513, 0.9974, 0.3718], ["Ge", 0.998, 0.7459, 0.3776], ["Ge", 0.2556, 0.5104, 0.3797], ["Ge", 0.5119, 0.2595, 0.3749], ["Ge", 0.7501, 0.9991, 0.3812], ["Ge", 0.5017, 0.7548, 0.3825], ["Ge", 0.7555, 0.502, 0.3783], ["Ge", 0.125, 0.125, 0.3291], ["Ge", 0.375, 0.375, 0.3291], ["Ge", 0.125, 0.625, 0.3291], ["Ge", 0.375, 0.875, 0.3291], ["Ge", 0.625, 0.125, 0.3291], ["Ge", 0.875, 0.375, 0.3291], ["Ge", 0.625, 0.625, 0.3291], ["Ge", 0.875, 0.875, 0.3291], ["Ge", 0.0, 0.0, 0.2821], ["Ge", 0.25, 0.25, 0.2821], ["Ge", 0.0, 0.5, 0.2821], ["Ge", 0.25, 0.75, 0.2821], ["Ge", 0.5, 0.0, 0.2821], ["Ge", 0.75, 0.25, 0.2821], ["Ge", 0.5, 0.5, 0.2821], ["Ge", 0.75, 0.75, 0.2821], ["Ge", 0.125, 0.375, 0.2351], ["Ge", 0.375, 0.125, 0.2351], ["Ge", 0.125, 0.875, 0.2351], ["Ge", 0.375, 0.625, 0.2351], ["Ge", 0.625, 0.375, 0.2351], ["Ge", 0.875, 0.125, 0.2351], ["Ge", 0.625, 0.875, 0.2351], ["Ge", 0.875, 0.625, 0.2351], ["Ge", 0.0, 0.25, 0.1881], ["Ge", 0.25, 0.0, 0.1881], ["Ge", 0.0, 0.75, 0.1881], ["Ge", 0.25, 0.5, 0.1881], ["Ge", 0.5, 0.25, 0.1881], ["Ge", 0.75, 0.0, 0.1881], ["Ge", 0.5, 0.75, 0.1881], ["Ge", 0.75, 0.5, 0.1881], ["Ge", 0.125, 0.125, 0.1411], ["Ge", 0.375, 0.375, 0.1411], ["Ge", 0.125, 0.625, 0.1411], ["Ge", 0.375, 0.875, 0.1411], ["Ge", 0.625, 0.125, 0.1411], ["Ge", 0.875, 0.375, 0.1411], ["Ge", 0.625, 0.625, 0.1411], ["Ge", 0.875, 0.875, 0.1411], ["Ge", 0.002, 0.9942, 0.0938], ["Ge", 0.254, 0.2508, 0.0949], ["Ge", 0.0005, 0.4996, 0.0915], ["Ge", 0.2516, 0.7476, 0.0929], ["Ge", 0.5041, 0.998, 0.0934], ["Ge", 0.7562, 0.2485, 0.0906], ["Ge", 0.5076, 0.4942, 0.0926], ["Ge", 0.7557, 0.7481, 0.0923], ["Ge", 0.1273, 0.3687, 0.0468], ["Ge", 0.3892, 0.1353, 0.0496], ["Ge", 0.1271, 0.8724, 0.0466], ["Ge", 0.3791, 0.6195, 0.0475], ["Ge", 0.6396, 0.3801, 0.0417], ["Ge", 0.8872, 0.1193, 0.0445], ["Ge", 0.6332, 0.8771, 0.0455], ["Ge", 0.8854, 0.6312, 0.0432], ["Ge", 0.0402, 0.2157, 0.999], ["Ge", 0.2503, 0.017, 0.0099], ["Ge", 0.0135, 0.7504, 0.993], ["Ge", 0.275, 0.4712, 0.0018], ["Ge", 0.5153, 0.2501, 0.9966], ["Ge", 0.7444, 0.0151, 0.9962], ["Ge", 0.5197, 0.7325, 0.0026], ["Ge", 0.7494, 0.5269, 0.993], ["O", 0.2759, 0.7345, 0.8909], ["O", 0.7756, 0.1638, 0.7826], ["O", 0.7167, 0.9765, 0.7457], ["O", 0.075, 0.8068, 0.64], ["Hf", 0.5412, 0.9213, 0.8379], ["O", 0.3743, 0.0988, 0.6368], ["Zr", 0.7293, 0.2607, 0.5847], ["O", 0.1552, 0.1193, 0.9819], ["O", 0.342, 0.3326, 0.7856], ["O", 0.9475, 0.979, 0.8639], ["Hf", 0.4306, 0.6737, 0.7339], ["O", 0.6976, 0.586, 0.65], ["O", 0.5594, 0.3012, 0.7831], ["O", 0.9346, 0.641, 0.5907], ["Hf", 0.0693, 0.2328, 0.786], ["Zr", 0.9669, 0.2507, 0.6628], ["Zr", 0.2806, 0.463, 0.6565], ["O", 0.937, 0.9344, 0.5923], ["Hf", 0.2327, 0.1578, 0.6739], ["O", 0.3261, 0.914, 0.4954], ["O", 0.0726, 0.0911, 0.654], ["O", 0.588, 0.1944, 0.8522], ["Hf", 0.8436, 0.996, 0.8019], ["O", 0.3648, 0.3326, 0.4804], ["O", 0.9866, 0.2655, 0.9489], ["Hf", 0.5111, 0.2028, 0.6494], ["O", 0.1589, 0.3068, 0.6483], ["Hf", 0.3064, 0.7666, 0.8216], ["O", 0.7579, 0.9927, 0.9369], ["O", 0.1467, 0.744, 0.5241], ["O", 0.3518, 0.9351, 0.979], ["O", 0.0642, 0.9782, 0.5192], ["Hf", 0.382, 0.3814, 0.9124], ["O", 0.8166, 0.1548, 0.5258], ["O", 0.332, 0.7464, 0.6762], ["O", 0.7318, 0.4634, 0.8542], ["O", 0.8033, 0.8476, 0.6584], ["O", 0.7718, 0.4115, 0.7606], ["O", 0.7187, 0.9486, 0.8488], ["O", 0.5089, 0.7557, 0.8602], ["O", 0.8577, 0.373, 0.4923], ["Hf", 0.9552, 0.3011, 0.886], ["Zr", 0.9568, 0.9384, 0.6635], ["O", 0.5597, 0.1024, 0.7041], ["O", 0.3573, 0.9241, 0.8474], ["Zr", 0.4272, 0.1938, 0.8178], ["O", 0.2532, 0.7819, 0.754], ["O", 0.9721, 0.7221, 0.8749], ["O", 0.1482, 0.5701, 0.667], ["O", 0.0517, 0.8898, 0.7192], ["Hf", 0.2595, 0.4897, 0.8014], ["O", 0.1734, 0.1617, 0.7346], ["Hf", 0.8548, 0.5699, 0.8778], ["O", 0.7421, 0.7118, 0.8924], ["O", 0.5186, 0.9936, 0.9001], ["O", 0.269, 0.9429, 0.5873], ["O", 0.5718, 0.7061, 0.5941], ["Zr", 0.6511, 0.7705, 0.6489], ["Zr", 0.1292, 0.0251, 0.8586], ["O", 0.3597, 0.2425, 0.874], ["O", 0.4526, 0.5156, 0.6459], ["O", 0.8832, 0.1825, 0.6061], ["O", 0.884, 0.523, 0.6944], ["O", 0.0792, 0.4343, 0.5217], ["Zr", 0.7202, 0.3103, 0.822], ["Hf", 0.4552, 0.2913, 0.5354], ["Hf", 0.3515, 0.907, 0.6445], ["Hf", 0.0105, 0.7271, 0.8045], ["O", 0.249, 0.4929, 0.9442], ["O", 0.0095, 0.0617, 0.7845], ["O", 0.8678, 0.7846, 0.5189], ["Hf", 0.155, 0.5973, 0.8989], ["O", 0.6531, 0.6344, 0.4987], ["O", 0.9866, 0.3885, 0.6101], ["O", 0.1831, 0.1309, 0.4787], ["O", 0.0969, 0.664, 0.9573], ["O", 0.9192, 0.8373, 0.9599], ["Hf", 0.2497, 0.0697, 0.5437], ["O", 0.4755, 0.7579, 0.9466], ["O", 0.7346, 0.4462, 0.5851], ["O", 0.5258, 0.2582, 0.9368], ["O", 0.0796, 0.2035, 0.858], ["O", 0.6345, 0.2638, 0.5209], ["O", 0.8638, 0.099, 0.6887], ["Hf", 0.7253, 0.1586, 0.7202], ["Hf", 0.9497, 0.0832, 0.5591], ["Hf", 0.3591, 0.8862, 0.9154], ["O", 0.2034, 0.9701, 0.9115], ["O", 0.5305, 0.323, 0.5976], ["O", 0.3829, 0.3623, 0.9837], ["Zr", 0.0052, 0.7809, 0.5646], ["O", 0.6285, 0.629, 0.9773], ["Zr", 0.7071, 0.4631, 0.7033], ["O", 0.907, 0.5801, 0.8106], ["O", 0.6504, 0.1387, 0.6189], ["O", 0.4707, 0.8222, 0.7767], ["O", 0.3261, 0.5133, 0.7275], ["Zr", 0.5671, 0.5324, 0.5973], ["O", 0.1125, 0.4128, 0.7801], ["O", 0.7904, 0.2262, 0.8848], ["O", 0.5831, 0.7544, 0.7104], ["O", 0.139, 0.8734, 0.8163], ["O", 0.2668, 0.4642, 0.8662], ["O", 0.4303, 0.1016, 0.5198], ["O", 0.2812, 0.9816, 0.6992], ["O", 0.4996, 0.4769, 0.5324], ["O", 0.5016, 0.4991, 0.8991], ["Zr", 0.1456, 0.7242, 0.6961], ["O", 0.2622, 0.4622, 0.5914], ["Zr", 0.174, 0.9757, 0.7568], ["O", 0.976, 0.2979, 0.7284], ["Hf", 0.6409, 0.1307, 0.9109], ["O", 0.7965, 0.3336, 0.6601], ["O", 0.2349, 0.0969, 0.8084], ["O", 0.5011, 0.0399, 0.7888], ["Hf", 0.1403, 0.3508, 0.575], ["O", 0.009, 0.4763, 0.8887], ["O", 0.3868, 0.6173, 0.7979], ["O", 0.5229, 0.9078, 0.6565], ["O", 0.3676, 0.2959, 0.6851], ["O", 0.3, 0.2379, 0.5629], ["Hf", 0.4587, 0.3811, 0.7361], ["Hf", 0.5756, 0.6517, 0.9058], ["O", 0.1649, 0.6364, 0.8276], ["Zr", 0.8528, 0.8617, 0.8995], ["O", 0.9214, 0.3226, 0.817], ["Hf", 0.8692, 0.5111, 0.6248], ["O", 0.5549, 0.5309, 0.733], ["O", 0.0999, 0.1705, 0.5636], ["O", 0.8829, 0.8343, 0.7891], ["O", 0.6001, 0.3156, 0.6964], ["Zr", 0.5536, 0.9363, 0.731], ["O", 0.8063, 0.5068, 0.9403], ["Zr", 0.9494, 0.4739, 0.7574], ["O", 0.6412, 0.1314, 0.9833], ["O", 0.0449, 0.6419, 0.7461]]}, "structure_after_r2scan": {"lattice_angstrom": [[11.361, 0.0, 0.0], [0.0, 11.361, 0.0], [0.0, 0.0, 30.203]], "sites_fractional": [["Ge", 0.0442, 0.0304, 0.4626], ["Ge", 0.2512, 0.2499, 0.4491], ["Ge", 0.976, 0.4532, 0.4753], ["Ge", 0.2327, 0.781, 0.4798], ["Ge", 0.4436, 0.9992, 0.4757], ["Ge", 0.7487, 0.2588, 0.4781], ["Ge", 0.5317, 0.5322, 0.4789], ["Ge", 0.7502, 0.7334, 0.4764], ["Ge", 0.1094, 0.3779, 0.4178], ["Ge", 0.3811, 0.1195, 0.4123], ["Ge", 0.1258, 0.8724, 0.4187], ["Ge", 0.3705, 0.6357, 0.4364], ["Ge", 0.6248, 0.3803, 0.4269], ["Ge", 0.8713, 0.1321, 0.4265], ["Ge", 0.62, 0.8782, 0.4351], ["Ge", 0.8794, 0.6174, 0.4282], ["Ge", 0.9932, 0.2452, 0.3738], ["Ge", 0.2484, 0.9957, 0.3718], ["Ge", 0.9948, 0.7443, 0.3766], ["Ge", 0.2518, 0.5084, 0.3798], ["Ge", 0.5084, 0.2575, 0.3748], ["Ge", 0.7468, 0.998, 0.3805], ["Ge", 0.4964, 0.7531, 0.3821], ["Ge", 0.7518, 0.4995, 0.3778], ["Ge", 0.125, 0.125, 0.3291], ["Ge", 0.375, 0.375, 0.3291], ["Ge", 0.125, 0.625, 0.3291], ["Ge", 0.375, 0.875, 0.3291], ["Ge", 0.625, 0.125, 0.3291], ["Ge", 0.875, 0.375, 0.3291], ["Ge", 0.625, 0.625, 0.3291], ["Ge", 0.875, 0.875, 0.3291], ["Ge", 0.0, 0.0, 0.2821], ["Ge", 0.25, 0.25, 0.2821], ["Ge", 0.0, 0.5, 0.2821], ["Ge", 0.25, 0.75, 0.2821], ["Ge", 0.5, 0.0, 0.2821], ["Ge", 0.75, 0.25, 0.2821], ["Ge", 0.5, 0.5, 0.2821], ["Ge", 0.75, 0.75, 0.2821], ["Ge", 0.125, 0.375, 0.2351], ["Ge", 0.375, 0.125, 0.2351], ["Ge", 0.125, 0.875, 0.2351], ["Ge", 0.375, 0.625, 0.2351], ["Ge", 0.625, 0.375, 0.2351], ["Ge", 0.875, 0.125, 0.2351], ["Ge", 0.625, 0.875, 0.2351], ["Ge", 0.875, 0.625, 0.2351], ["Ge", 0.0, 0.25, 0.1881], ["Ge", 0.25, 0.0, 0.1881], ["Ge", 0.0, 0.75, 0.1881], ["Ge", 0.25, 0.5, 0.1881], ["Ge", 0.5, 0.25, 0.1881], ["Ge", 0.75, 0.0, 0.1881], ["Ge", 0.5, 0.75, 0.1881], ["Ge", 0.75, 0.5, 0.1881], ["Ge", 0.125, 0.125, 0.1411], ["Ge", 0.375, 0.375, 0.1411], ["Ge", 0.125, 0.625, 0.1411], ["Ge", 0.375, 0.875, 0.1411], ["Ge", 0.625, 0.125, 0.1411], ["Ge", 0.875, 0.375, 0.1411], ["Ge", 0.625, 0.625, 0.1411], ["Ge", 0.875, 0.875, 0.1411], ["Ge", 0.9991, 0.9957, 0.0943], ["Ge", 0.2521, 0.2527, 0.0946], ["Ge", 0.9976, 0.501, 0.0922], ["Ge", 0.2494, 0.7493, 0.0933], ["Ge", 0.501, 0.0004, 0.0936], ["Ge", 0.7529, 0.2505, 0.091], ["Ge", 0.5039, 0.4969, 0.0922], ["Ge", 0.7527, 0.7499, 0.0926], ["Ge", 0.1215, 0.3696, 0.0466], ["Ge", 0.3852, 0.1359, 0.0486], ["Ge", 0.1231, 0.8731, 0.0472], ["Ge", 0.3726, 0.621, 0.0462], ["Ge", 0.6325, 0.3788, 0.0414], ["Ge", 0.8803, 0.1187, 0.0449], ["Ge", 0.6256, 0.8754, 0.0453], ["Ge", 0.88, 0.6314, 0.0432], ["Ge", 0.0328, 0.215, 0.9997], ["Ge", 0.2453, 0.0166, 0.0103], ["Ge", 0.0099, 0.7506, 0.9943], ["Ge", 0.2671, 0.4724, 0.0019], ["Ge", 0.5088, 0.2506, 0.9955], ["Ge", 0.7344, 0.0147, 0.998], ["Ge", 0.5134, 0.7319, 0.0013], ["Ge", 0.7407, 0.5271, 0.9943], ["O", 0.2679, 0.7369, 0.889], ["O", 0.7545, 0.1605, 0.7827], ["O", 0.6775, 0.9293, 0.7741], ["O", 0.0597, 0.8166, 0.6449], ["Hf", 0.5387, 0.9249, 0.8343], ["O", 0.3674, 0.0957, 0.6442], ["Zr", 0.7103, 0.2606, 0.5813], ["O", 0.1493, 0.1202, 0.9834], ["O", 0.3226, 0.3349, 0.7866], ["O", 0.9373, 0.9999, 0.872], ["Hf", 0.4192, 0.6763, 0.7326], ["O", 0.6832, 0.5924, 0.6488], ["O", 0.5405, 0.3058, 0.7845], ["O", 0.9211, 0.6501, 0.592], ["Hf", 0.0536, 0.2364, 0.7874], ["Zr", 0.9563, 0.2528, 0.662], ["Zr", 0.2664, 0.465, 0.6577], ["O", 0.9227, 0.9372, 0.5922], ["Hf", 0.2182, 0.1599, 0.6752], ["O", 0.314, 0.9164, 0.497], ["O", 0.0552, 0.0967, 0.6532], ["O", 0.571, 0.1958, 0.8528], ["Hf", 0.8216, 0.0041, 0.8096], ["O", 0.3445, 0.3327, 0.4841], ["O", 0.9765, 0.2592, 0.949], ["Hf", 0.5071, 0.198, 0.6522], ["O", 0.1443, 0.3095, 0.649], ["Hf", 0.2864, 0.7752, 0.8193], ["O", 0.7496, 0.9828, 0.9405], ["O", 0.1334, 0.7474, 0.5232], ["O", 0.3426, 0.9309, 0.9787], ["O", 0.045, 0.9787, 0.5194], ["Hf", 0.3712, 0.3837, 0.9128], ["O", 0.8023, 0.1613, 0.5256], ["O", 0.3142, 0.7481, 0.6795], ["O", 0.7195, 0.4628, 0.8556], ["O", 0.779, 0.8597, 0.6598], ["O", 0.7511, 0.3966, 0.7573], ["O", 0.7026, 0.9843, 0.8594], ["O", 0.5207, 0.7594, 0.8561], ["O", 0.8459, 0.3785, 0.4928], ["Hf", 0.9411, 0.3013, 0.8871], ["Zr", 0.9348, 0.9463, 0.6646], ["O", 0.5897, 0.107, 0.7046], ["O", 0.3546, 0.9225, 0.8456], ["Zr", 0.4093, 0.1957, 0.8188], ["O", 0.2111, 0.7939, 0.7556], ["O", 0.9759, 0.7103, 0.8798], ["O", 0.1336, 0.5716, 0.6694], ["O", 0.0106, 0.896, 0.7238], ["Hf", 0.2425, 0.4935, 0.8016], ["O", 0.1498, 0.1653, 0.7344], ["Hf", 0.8451, 0.5678, 0.8799], ["O", 0.7396, 0.7107, 0.8955], ["O", 0.5043, 0.9927, 0.8988], ["O", 0.2508, 0.9523, 0.5896], ["O", 0.5511, 0.7057, 0.594], ["Zr", 0.6295, 0.7778, 0.6478], ["Zr", 0.1146, 0.0342, 0.8611], ["O", 0.3416, 0.2449, 0.8746], ["O", 0.4398, 0.5202, 0.6487], ["O", 0.8657, 0.188, 0.6061], ["O", 0.8626, 0.5286, 0.6955], ["O", 0.0655, 0.4371, 0.5226], ["Zr", 0.7019, 0.3087, 0.824], ["Hf", 0.4401, 0.2911, 0.5373], ["Hf", 0.3289, 0.9084, 0.6468], ["Hf", 0.9963, 0.7283, 0.8071], ["O", 0.2381, 0.4914, 0.9444], ["O", 0.9868, 0.068, 0.7882], ["O", 0.8521, 0.7841, 0.517], ["Hf", 0.1423, 0.6023, 0.8994], ["O", 0.6441, 0.6312, 0.4986], ["O", 0.9714, 0.3939, 0.6116], ["O", 0.1696, 0.1296, 0.4788], ["O", 0.0989, 0.6624, 0.961], ["O", 0.9194, 0.837, 0.96], ["Hf", 0.235, 0.073, 0.5436], ["O", 0.471, 0.7598, 0.9449], ["O", 0.7223, 0.4454, 0.5874], ["O", 0.5137, 0.2558, 0.9361], ["O", 0.0697, 0.2144, 0.858], ["O", 0.6178, 0.266, 0.5197], ["O", 0.8479, 0.1053, 0.6909], ["Hf", 0.7336, 0.2113, 0.72], ["Hf", 0.9336, 0.0881, 0.5592], ["Hf", 0.352, 0.8892, 0.9143], ["O", 0.1996, 0.9766, 0.9111], ["O", 0.5168, 0.3243, 0.5997], ["O", 0.3761, 0.3648, 0.9841], ["Zr", 0.9864, 0.7877, 0.5607], ["O", 0.6211, 0.6279, 0.977], ["Zr", 0.6849, 0.4776, 0.703], ["O", 0.8906, 0.5812, 0.8121], ["O", 0.6293, 0.1352, 0.613], ["O", 0.4375, 0.8276, 0.771], ["O", 0.3113, 0.5147, 0.7285], ["Zr", 0.5512, 0.5321, 0.5979], ["O", 0.0935, 0.4176, 0.7793], ["O", 0.7769, 0.2244, 0.8842], ["O", 0.5726, 0.7544, 0.7102], ["O", 0.1176, 0.8803, 0.8206], ["O", 0.2552, 0.4695, 0.866], ["O", 0.4159, 0.1037, 0.5208], ["O", 0.2438, 0.98, 0.6982], ["O", 0.489, 0.4763, 0.5328], ["O", 0.4894, 0.5031, 0.8997], ["Zr", 0.1215, 0.7277, 0.6979], ["O", 0.2492, 0.4634, 0.5927], ["Zr", 0.1427, 0.9787, 0.7581], ["O", 0.9516, 0.2977, 0.729], ["Hf", 0.633, 0.1204, 0.9095], ["O", 0.7803, 0.3314, 0.6662], ["O", 0.2146, 0.0988, 0.8079], ["O", 0.4769, 0.0457, 0.7862], ["Hf", 0.1257, 0.3537, 0.5756], ["O", 0.9982, 0.473, 0.8903], ["O", 0.3652, 0.6254, 0.7968], ["O", 0.5018, 0.9095, 0.6588], ["O", 0.3526, 0.295, 0.6869], ["O", 0.2864, 0.2354, 0.5667], ["Hf", 0.4406, 0.384, 0.7375], ["Hf", 0.5694, 0.654, 0.9039], ["O", 0.1469, 0.6384, 0.8271], ["Zr", 0.8521, 0.8614, 0.8996], ["O", 0.9041, 0.3251, 0.8172], ["Hf", 0.8556, 0.5194, 0.6252], ["O", 0.5399, 0.5351, 0.7371], ["O", 0.0824, 0.1766, 0.562], ["O", 0.8627, 0.8358, 0.8186], ["O", 0.5797, 0.3288, 0.6959], ["Zr", 0.546, 0.9422, 0.7332], ["O", 0.7995, 0.5006, 0.9421], ["Zr", 0.9292, 0.4749, 0.7587], ["O", 0.6326, 0.1297, 0.9821], ["O", 0.0155, 0.6471, 0.7467]]}, "definitions": "The barrier for holes is the channel's valence edge less the insulator's, and that for electrons is the insulator's conduction edge less the channel's. By our own rule, the glass's valence edge passes over one filled level for every 20 anions, which in oxides usually puts it 0.2 to 0.7 eV under the highest, and with nitrogen can put it further. Its conduction edge passes over up to as many empty levels that are spread over fewer than ten atoms.", "run_times": ["r²SCAN and HSE06 on the channel's crystal in our DFT code (8 atoms): 44 s on 16 vCPUs (Intel Xeon).", "melt, quench and vibrations of the glass with PET-MAD, 6 runs (99 atoms): 1,323 to 3,395 s each on 4 vCPUs (AMD EPYC, Intel Xeon).", "r²SCAN relaxation of the glass in our DFT code, 6 runs (99 atoms): 97 to 280 s each on 16 vCPUs (AMD EPYC, Intel Xeon).", "levels of the glass in our DFT code, once with HSE06 and twice with dielectric-dependent PBE0, 6 runs (99 atoms): 339 to 911 s each on 16 vCPUs (AMD EPYC, Intel Xeon).", "melt and quench of the insulator on the channel with PET-MAD, 10 runs (224 atoms): 1,032 to 2,137 s each on 16 vCPUs (AMD EPYC).", "r²SCAN relaxation of the stack in our DFT code, 10 runs (224 atoms): 216 to 838 s each on 16 vCPUs (AMD EPYC, Intel Xeon)."]}